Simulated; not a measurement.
{"formula": "Lu5Ge3", "space_group": "P6_3/mcm", "property": "relaxed structure and ground state", "method": {"name": "PBE0", "program": "dft", "in_general": "The crystal is relaxed with density functional theory in a plane-wave PAW code, using PBE0, a hybrid functional with a quarter of exact exchange, with spin. DFT starts from a learned potential's guess (PET-MAD or PET-OMat) where that lies near the starting structure, and from the starting structure too where the guess goes far. A few collinear magnetic orders are tried wherever a moment survives, and the relaxation keeps the starting symmetry unless such an order lowers it. All this is at 0 K, for perfectly ordered crystals, without zero-point energy, spin–orbit coupling, a Hubbard U or long-range dispersion forces. Here r²SCAN relaxes each crystal first and searches its magnetic orders. PBE0 then relaxes it again on a coarser k-mesh, and its energy is corrected to the usual mesh by the change that r²SCAN shows between the two. In HSE06, where we tested it, that leaves an error of about 2 meV per atom in an insulator, and up to 20 in a metal. Where both functionals give a crystal no moments and a gap of over 0.15 eV, and r²SCAN shows that the coarser mesh displaces its structure, that is corrected in the same way."}, "notes": ["PBE0 began from r²SCAN's result, and ran on a coarser k-mesh. Its energy is corrected to the usual mesh by the change that r²SCAN shows between the two, which in a metal leaves it uncertain by 5 to 20 meV per atom."], "values": {"volume_Å3_per_atom": 23.17, "density_g_per_cm3": 9.79, "formation_energy_eV_per_atom": -0.863, "band_gap_eV": 0.0, "magnetic_order": "none"}, "structure": {"cell": {"a": 8.292, "c": 6.226}, "sites": [["Lu", "4d", "1/3", "2/3", 0], ["Lu", "6g", 0.2412, 0, 0.25], ["Ge", "6g", 0.6069, 0, 0.25]], "relaxed_in": "PBE0", "starting_structure": "a calculated one from the Materials Project", "before_relaxation": {"space_group": "P6_3/mcm", "cell": {"a": 8.233, "c": 6.204}, "sites": [["Lu", "4d", "1/3", "2/3", 0], ["Lu", "6g", 0.2412, 0, 0.25], ["Ge", "6g", 0.6064, 0, 0.25]]}}, "notes_on_the_results": {"notes": ["Relaxed Lu₅Ge₃: space group P6_3/mcm, 16 atoms in the primitive cell, 23.17 Å³ per atom, 9.79 g/cm³", "Neighbours: Lu1 has 6 Ge at 2.99 Å and 8 Lu (2 at 3.11 and 6 at 3.57 Å). Lu2 has 5 Ge (2 at 2.85, 1 at 3.03 and 2 at 3.36 Å) and 10 Lu (2 at 3.46, 4 at 3.57 and 4 at 3.70 Å). Ge has 9 Lu at 2.85 to 3.36 Å. The shortest Ge–Ge distance is 3.58 Å.", "Formation energy: −0.863 eV per atom, from hcp Lu (space group P6_3/mmc, ferromagnetic in the lowest state that our search found in PBE0, unlike the real metal) and Ge (space group Fd-3m).", "Magnetism: no moments. No lower state with moments came from a search in r²SCAN.", "r²SCAN had relaxed the crystal to 22.76 Å³ per atom.", "Band gap (PBE0): none, so it is a metal."]}, "run_times": {"this_calculation": ["r²SCAN single point, 13 runs: from 12 s (16 atoms, 36 k-points) to 1.8 min (32 atoms, 75 k-points, spin-polarised, light settings) on 4 vCPUs, summing to 11 min.", "r²SCAN relaxation (16 atoms, 150 k-points, 4 steps): 32 s on 4 vCPUs (Intel Xeon 6975P-C).", "PBE0 relaxation (16 atoms, 36 k-points, 5 steps): 8.0 min on 32 vCPUs (AMD EPYC).", "Together these used 5.0 vCPU-hours."]}}